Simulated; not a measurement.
{"formula": "Rb5ScO4", "space_group": "Pmmn", "property": "refractive index and optical absorption", "method": {"name": "r²SCAN by independent particles, moved to HSE06's gap, without excitons, local fields, phonons or spin–orbit coupling", "program": "dft", "known_error": "In our tests on 54 crystals with direct gaps over 1.2 eV, it missed the refractive index measured below the gap by 3% on average, while Abbe numbers were about a quarter too high, and absorption near the edge was often only half the measured."}, "notes": ["The onsets share the error of HSE06's gap. In our tests on 150 semiconductors to which it gave 1 to 4 eV, HSE06 missed the measured gap by 0.3 eV on average, and was up to about 1 eV too narrow in ionic ones.", "The remaining notes are on the crystal's structure and ground state.", "The gap in r²SCAN is typically 20 to 30% too narrow, by our tests."], "structure": {"origin_choice": 2, "cell": {"a": 8.164, "b": 8.825, "c": 6.555}, "sites": [["Rb", "2a", 0.25, 0.25, 0.1495], ["Rb", "8g", 0.0159, 0.5603, 0.2621], ["Sc", "2b", 0.25, 0.75, 0.7872], ["O", "4e", 0.25, 0.5566, 0.9528], ["O", "4f", 0.5406, 0.25, 0.375]], "relaxed_in": "r²SCAN", "starting_structure": "a calculated one from the Alexandria database"}, "values": {"refractive_index_at_long_wavelengths": 1.69, "electronic_permittivity": 2.87, "refractive_index_at_589_nm": 1.73, "refractive_index_at_589_nm_by_polarisation": {"along a": 1.74, "along b": 1.74, "along c": 1.71}, "birefringence_at_long_wavelengths": 0.024, "birefringence_at_589_nm": 0.028, "abbe_number": 27, "onset_of_direct_absorption_at_1_per_μm_eV": 4.1, "onset_above_band_gap_eV": 0.98, "onset_of_direct_absorption_at_10_per_μm_eV": 4.72, "direct_absorption_at_589_nm_per_μm": 0, "efficiency_of_an_ideal_solar_cell_0.5_μm_thick_by_direct_absorption_percent": 0.2}, "ground_state": {"method": "r²SCAN", "program": "dft", "energy_above_hull_meV_per_atom": 28, "magnetic_order": "none"}, "notes_on_the_results": {"notes": ["Every transition is moved up by 0.90 eV, which makes the least direct gap 3.12 eV, as in HSE06. That is also its band gap.", "The transition across r²SCAN's least direct gap, at Γ, is forbidden or nearly so: its Kane energy 2|p|²/m is under 0.01 eV. The first transition at that point whose mean Kane energy is 1 eV or more lies 1.00 eV higher.", "Direct absorption that is under 1 per μm, but can still matter in a thick piece, begins at the least direct gap of 3.12 eV.", "The polarisations' onsets lie close together: their spread, from where one reaches 1 per μm to where all do, is 0.04 eV.", "Up to 10 eV, the mean ε₂, smoothed by 0.1 eV, has peaks of 2.7 at 6.4 eV, 2.6 at 8.5 eV and 2.4 at 9.8 eV.", "Sunlight (AM1.5G) offers 1.3 mA/cm² above the band gap of 3.12 eV, of which a film 500 nm thick on a mirror, with no reflection at its front, absorbs 0.1. With only the radiative loss of a perfect absorber with that gap, a film's efficiency would be 0.2%.", "The remaining notes are on the crystal's structure and ground state.", "The crystal lies 28 meV per atom above another structure of this formula, one built by analogy with a form of Rb₅GaO₄, in space group Pbca."]}, "run_times": {"this_property": ["HSE06 single point with band energies (20 atoms, 36 k-points, bands at 7 k-points): 29 s on 32 vCPUs (Intel Xeon).", "r²SCAN single point with independent-particle optics (20 atoms, 54 k-points, 177 bands, k·p interpolation between the k-points): 3.8 min on 4 vCPUs (Intel Xeon).", "r²SCAN single point with independent-particle optics (20 atoms, 54 k-points, 1 k-point for the optics, 45 empty bands): 38 s on 4 vCPUs (Intel Xeon).", "Together these used 33 vCPU-minutes."]}}